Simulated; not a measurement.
{"formula": "NaPb2IO6", "space_group": "P2_1/c", "property": "large polarons", "method": {"name": "r²SCAN, by Fröhlich's model and Feynman's solution of it, from the band masses, the Born charges and the vibrations at Γ", "program": "dft", "known_error": "In our tests on six simple semiconductors and halides, the electrons' coupling lay within 20% of the value that follows from measurements in five (listed by Devreese, arXiv:cond-mat/0004497) and was half of it in CuCl (whose measured phonon we took from memory), and holes, edges of d or f bands and compounds of Pb, Bi or Po weren't tested."}, "notes": ["Spin–orbit coupling is left out. Where an edge is made of the levels of Pb or I, other than s levels, it can change that carrier's mass severalfold, and the other values change with the mass.", "Masses are in electron masses, at the polar phonons' energy from each band edge, and α is the Fröhlich coupling. The model leaves out short-range forces, which can trap a carrier whatever its α.", "Here k is in the reciprocal vectors of the cell that is given.", "The remaining notes are on the crystal's structure and ground state.", "The gap in r²SCAN is typically 20 to 30% too narrow, by our tests.", "With spin–orbit coupling a gap in r²SCAN is usually too narrow, so it needn't be nearer the real one than the gap without."], "caution": "Some of these results are doubtful; see the notes after them.", "values": {"electron_frohlich_coupling": 5.47, "electron_polaron_binding_meV": 234, "electron_polaron_mass_m_e": null, "hole_frohlich_coupling": 5.48, "hole_polaron_binding_meV": 235, "hole_polaron_mass_m_e": null, "mean_longitudinal_polar_phonon_meV": 40}, "structure": {"cell": {"a": 6.023, "b": 5.687, "c": 10.15, "beta": 125.73}, "sites": [["Na", "2a", 0, 0, 0], ["Pb", "4e", 0.2652, 0.0142, 0.7589], ["I", "2d", 0.5, 0, 0.5], ["O", "4e", 0.2077, 0.0363, 0.2796], ["O", "4e", 0.3233, 0.2057, 0.5577], ["O", "4e", 0.3306, 0.7373, 0.5204]], "relaxed_in": "r²SCAN", "starting_structure": "a calculated one from the Materials Project"}, "ground_state": {"method": "r²SCAN", "program": "dft", "energy_above_hull_meV_per_atom": 0, "magnetic_order": "none"}, "notes_on_the_results": {"notes": ["ε∞ is 4.49 and ε₀ is 37.6, and 1/ε∞ − 1/ε₀, as a mean over directions, is 0.195. The longitudinal polar modes that screen most lie between 17 and 87 meV. One mean stands for them only roughly.", "Electrons, at Γ: the conductivity mass is 1.9, and α uses ⟨√m⟩² = 2.1. Summed over the polar modes, α is 5.47, and with a mean phonon of 39 meV the length √(ħ/2mω) is 6.9 Å. The polaron is bound by 234 meV, and its mass is 14. With the band's anisotropy, the coupling is taken to add to the polaron's mass as α = 6.12 would in a round band. By direction and band, the masses run from about 1.2 to 5.1 or more, so one mass stands for them only roughly. The polaron's mass counts as no value, since at so strong a coupling it rises steeply with any error in α, and the carrier may trap itself.", "Holes, at a point near k = (0.23, 0.47, −0.27): the conductivity mass is 1.9, and α uses ⟨√m⟩² = 2.1, over 2 bands. Summed over the polar modes, α is 5.48, and with a mean phonon of 39 meV the length √(ħ/2mω) is 6.8 Å. The polaron is bound by 235 meV, and its mass is 12. With the band's anisotropy, the coupling is taken to add to the polaron's mass as α = 5.88 would in a round band. The bands' mixing, which is left out, would make the polaron heavier. By direction and band, the masses run from about 1.0 to 3.8 or more, so one mass stands for them only roughly. The polaron's mass counts as no value, since at so strong a coupling it rises steeply with any error in α, and the carrier may trap itself. Another valley at a point near k = (0, 0.1, 0), 0.11 eV further from the gap, is left out."]}, "run_times": {"this_property": ["r²SCAN DFPT Γ-point phonons, permittivity and Born charges with their ground state (20 atoms, 36 k-points, further k-points of its own for the field's response): 48 s on 16 vCPUs (AMD EPYC).", "r²SCAN DFPT Γ-point phonons with their ground state (20 atoms, 144 k-points): 2.1 min on 16 vCPUs (AMD EPYC).", "r²SCAN single point with band energies, 2 runs (20 atoms, 36 k-points): 13 s (bands at 105 k-points) and 25 s (bands at 393 k-points) on 16 vCPUs (AMD EPYC).", "r²SCAN single point with band energies, 3 runs (20 atoms, 36 k-points): from 10 s (bands at 9 k-points) to 11 s (bands at 1 k-point) on 4 vCPUs (AMD EPYC), summing to 31 s.", "Together these used 59 vCPU-minutes."]}}